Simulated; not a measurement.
{"formula": "MoP", "space_group": "P-6m2", "property": "dilute substitutional solute", "of": {"solute": "S"}, "method": {"name": "r²SCAN supercell, relaxed in a fixed cell and corrected for its strain", "program": "dft", "known_error": "In pure non-magnetic metals, plain r²SCAN missed 22 measured heats of solution by 0.13 eV on average and up to 0.5, 32 changes of volume by 0.6 Å³ and up to 3.8, with transition metals' the worst, and 18 bindings with a vacancy by 0.07 eV and up to 0.2, and all three heats at saturation were 0.3 to 0.7 eV too high; no compound was checked."}, "notes": ["One atom of S took the place of one of P or Mo in a supercell of 54 atoms that repeats every 9.5 Å, and the atoms were relaxed in the fixed cell. Each of two unlike sites was calculated.", "No site between the atoms was calculated. Each relaxation kept its starting symmetry, so a lower form with less would have been missed. Zero-point motion and the entropy of vibrations are left out."], "values": {"replaces": "P", "heat_of_solution_from_its_element_eV": -0.87, "chemical_potential_of_the_replaced_atom_for_that_heat_from_its_element_eV": -1.42, "heat_of_solution_at_saturation_eV": 0.59, "change_of_volume_Å3_per_solute_atom": 0.0, "strongest_binding_with_a_neighbouring_vacancy_that_is_not_rare_at_that_chemical_potential_eV": 0.18, "that_vacancy_is_of": "P"}, "structure": {"cell": {"a": 3.235, "c": 3.182}, "sites": [["Mo", "1a", 0, 0, 0], ["P", "1d", "1/3", "2/3", 0.5]], "relaxed_in": "r²SCAN", "starting_structure": "a measured one from the Crystallography Open Database"}, "ground_state": {"method": "r²SCAN", "program": "dft", "energy_above_hull_meV_per_atom": 0, "magnetic_order": "none"}, "notes_on_the_results": {"notes": ["Its heat of solution on P is −0.87 eV, counted from orthorhombic S₈ (space group Fddd), so dissolving it gives off heat. That is for the growth of the host that favours the solute most, with a chemical potential, counted from the element at 0 K, of −1.42 eV for P, in equilibrium with elemental Mo. It would be 4.83 eV on Mo, in the growth that favours each. So those differences aren't site preferences. In a growth in which the host is poorest in P, the S prefers the site of P to that of Mo by 6.87 eV. In a growth in which the host is poorest in Mo, the S prefers the site of P to that of Mo by 4.55 eV. At saturation the heat on P is 0.59 eV, with chemical potentials, counted from the elements at 0 K, of −1.47 eV for S and −1.42 eV for P, in equilibrium with elemental Mo and solid MoS₂ from the Materials Project. The higher that is, the less dissolves.", "Relaxing moves the nearest atoms: 6 Mo by under 0.01 Å on average. By the cell's stress and the host's bulk modulus, each atom of S would hardly change the crystal's volume, by 0.0 Å³. No moment was put on the solute.", "Its binding energy with a vacancy of P at 3.18 Å is 0.18 eV, so they attract. There the S, which is on P, moves 0.08 Å towards the empty site. With other neighbours it is 0.40 eV for Mo at 2.45 Å and 0.11 eV for P at 3.23 Å. Each is counted from the solute and the vacancy in cells of their own, with every cell corrected for its strain. A lone vacancy takes 1.75 eV on P and 2.44 eV on Mo, in the growth for which the heat of solution is given. A kind that takes over 0.3 eV more than the cheapest is rare, and its binding doesn't count."]}, "run_times": {"this_property": ["Choice of a supercell: 3 s on 16 vCPUs (AMD EPYC).", "r²SCAN single point, 3 runs (2 atoms, 18×18×18 k-mesh): 6 to 9 s each on 4 vCPUs (AMD EPYC), summing to 21 s.", "r²SCAN single point, 14 runs: from 32 s (54 atoms, 3×3×3 k-mesh, spin-polarised) to 3.2 min (53 atoms, 6×6×6 k-mesh) on 16 vCPUs, summing to 18 min.", "r²SCAN relaxation in a fixed cell, 14 runs (3×3×3 k-mesh): from 23 s (54 atoms, 4 steps) to 50 s (53 atoms, 5 steps) on 16 vCPUs (AMD EPYC), summing to 7.5 min.", "Together these used 6.8 vCPU-hours.", "Its runs, timed or not, include those on the perfect crystal, but not any shared ones behind its elements' energies and its competing phases."]}}